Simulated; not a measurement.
{"formula": "K2CaEuSb2", "space_group": "P-4m2", "property": "refractive index and optical absorption", "method": {"name": "r²SCAN+rVV10 by independent particles, moved to HSE06's gap, without excitons, local fields, phonons or spin–orbit coupling", "program": "dft", "known_error": "In our test on PbTe, whose gap spin–orbit coupling nearly closes, this method falsely made it a solar cell of 28% efficiency."}, "notes": ["Spin–orbit coupling, which is left out, may change the gap and this spectrum.", "The onsets share the error of HSE06's gap. In our tests on three rock-salt chalcogenides of divalent europium, HSE06's gap was 1 to 1.5 eV narrower than the measured one, and we have no test on its other compounds.", "The remaining notes are on the crystal's structure and ground state.", "r²SCAN can make the volume of a compound of divalent Eu 5% too small.", "r²SCAN puts europium's filled 4f states too high, so the real gap may be much wider than r²SCAN's.", "The ground state's two gaps alone don't show whether spin–orbit coupling has inverted the bands.", "With spin–orbit coupling a gap in r²SCAN+rVV10 is usually too narrow, unless the bands are inverted, so it needn't be nearer the real one than the gap without.", "r²SCAN+rVV10 can choose the wrong magnetic order, or give one to a crystal that really has none."], "caution": "Some of these results are doubtful; see the notes after them.", "values": {"refractive_index_at_long_wavelengths": 2.31, "electronic_permittivity": 5.35, "refractive_index_at_589_nm": 2.58, "refractive_index_at_589_nm_by_polarisation": {"across c": 2.63, "along c": 2.48}, "birefringence_at_long_wavelengths": 0.068, "birefringence_at_589_nm": 0.153, "abbe_number": null, "onset_of_direct_absorption_at_1_per_μm_eV": 1.86, "onset_above_band_gap_eV": 0.01, "onset_of_direct_absorption_at_10_per_μm_eV": 3.66, "direct_absorption_at_589_nm_per_μm": 4.3, "efficiency_of_an_ideal_solar_cell_0.5_μm_thick_by_direct_absorption_percent": 25.3}, "structure": {"cell": {"a": 5.359, "c": 8.304}, "sites": [["K", "2g", 0, 0.5, 0.3691], ["Ca", "1a", 0, 0, 0], ["Eu", "1b", 0.5, 0.5, 0], ["Sb", "2g", 0, 0.5, 0.7909]], "relaxed_in": "r²SCAN+rVV10", "starting_structure": "a calculated one from the Open Quantum Materials Database"}, "ground_state": {"method": "r²SCAN+rVV10", "program": "dft", "energy_above_hull_meV_per_atom": 36, "magnetic_order": "antiferromagnetic"}, "notes_on_the_results": {"notes": ["Spin–orbit coupling takes much of r²SCAN+rVV10's gap, so this spectrum, which lacks it, may be far from the real one.", "Every transition is moved up by 1.45 eV, which makes the least direct gap 1.85 eV, as in HSE06. That is also its band gap.", "The transition across r²SCAN+rVV10's least direct gap is weak: its Kane energy 2|p|²/m is 0.05 eV, as a mean over polarisations. Several states lie at each end, and the Kane energy is summed over those at one end. The first transition at that point whose mean Kane energy is 1 eV or more lies 1.49 eV higher.", "Up to 9 eV, the mean ε₂, smoothed by 0.1 eV, has peaks of 1.6 at 2.5 eV, 12 at 4.9 eV and 2.4 at 8.5 eV.", "Light of 589 nm lies above the direct gap, so the index there is the real part of a complex one, which we haven't tested and which can change fast with the wavelength. The mean index doesn't rise from 656 nm to 486, where it is 2.66 and 2.44, so it has no Abbe number.", "Sunlight (AM1.5G) offers 18.4 mA/cm² above the band gap of 1.85 eV, of which a film 500 nm thick on a mirror, with no reflection at its front, absorbs 17.8. With only the radiative loss of a perfect absorber with that gap, a film's efficiency would be 25.3%. That is as uncertain as the absorption near the edge.", "The shift exceeds the gap that it corrects, so the strength of the absorption near the edge is uncertain. Where that absorption is strong, the index is uncertain too, even at long wavelengths. In a magnet one shift for all transitions is crude, and those within an ion's own shell, which colour many such crystals, are missing. If p, d or f levels of Sb form a band edge, spin–orbit coupling mixes them, which can brighten a weak or forbidden transition, though not one that parity forbids. r²SCAN+rVV10 misplaces the f levels of Eu, so the transitions from or to them are unreliable."]}, "run_times": {"this_property": ["HSE06 single point with band energies (12 atoms, 16 k-points, bands at 3 k-points, spin-polarised): 56 s on 16 vCPUs (Intel Xeon).", "r²SCAN+rVV10 single point with independent-particle optics (12 atoms, 75 k-points, 189 bands, k·p interpolation between the k-points, spin-polarised): 5.0 min on 4 vCPUs (Intel Xeon).", "r²SCAN+rVV10 single point with independent-particle optics (12 atoms, 75 k-points, 1 k-point for the optics, 51 empty bands, spin-polarised): 55 s on 16 vCPUs (Intel Xeon).", "Together these used 50 vCPU-minutes."]}}